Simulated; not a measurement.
{"formula": "MgRhCu2", "space_group": "I-4m2", "property": "Bader charges", "method": {"name": "r²SCAN, with Bader's analysis of the density", "program": "our DFT code", "known_error": "In our tests on over 100 crystals, our DFT code's and VASP's mean charges of an element differed by 0.01 e in the median, and by about 0.3 e at most, in perchlorates, where our DFT code's match a calculation with all the electrons."}, "notes": ["Sites are numbered by element in the order of the structure's list, and are given only where an element's atoms differ by 0.05 e or more.", "A Bader charge is not an oxidation state: in a salt it's usually smaller, and in an alloy it also counts how the atoms share the space.", "Our own script averages the atoms' charges, and gives any maximum of the density on a bond between two like atoms of a non-metal or metalloid to those atoms.", "Electrons between the atoms, as in an electride, count as an atom's unless the density has a maximum there."], "structure": {"cell": {"a": 3.843, "c": 7.198}, "sites": [["Mg", "2a", 0, 0, 0], ["Rh", "2c", 0, 0.5, 0.25], ["Cu", "2b", 0, 0, 0.5], ["Cu", "2d", 0, 0.5, 0.75]], "relaxed_in": "r²SCAN", "starting_structure": "a calculated one from the Alexandria database"}, "values": {"mean_charges_e": {"Mg": 1.59, "Rh": -1.06, "Cu": -0.26}, "charges_of_unlike_sites_e": {"Cu1": -0.22, "Cu2": -0.31}, "mean_basin_volumes_Å3": {"Mg": 5.1, "Rh": 20.2, "Cu": 13.9}}, "ground_state": {"method": "r²SCAN", "program": "our DFT code", "energy_above_hull_meV_per_atom": 84, "magnetic_order": "none"}, "run_times": {"this_property": ["Our DFT code, r²SCAN single point with Bader charges (4 atoms, 3,888 k-points): 59 s on 4 vCPUs (Intel Xeon)."]}}